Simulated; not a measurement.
{"film": "amorphous In–Zn oxide (In:Zn = 1:2)", "defect": "one added H", "method": "Plane-wave PAW DFT in VASP 6.6.1, with the potentials In_d, Ga_d_GW, Zn, O and H, at 450 eV, in a periodic amorphous cell of about 72 metal atoms, made self-consistent at the one k-point (¼, ¼, ¼). Each run begins with a rough one in PBEsol, which in a charged cell gives a BRMIX warning, as it starts from neutral atoms. Every run is a single point at a structure that r²SCAN relaxed in our DFT code, in a cell that a learned potential had quenched. A defect's structure is a minimum from a search about one site. It needn't be the lowest there, nor its charge the stable one. The cell has one defect for about 100 O, and a uniform background cancels any charge. Its O are matched to the perfect film's by the least movement, which also names any vacant site, and a distance from the defect is from the nearest of that site and its H. r²SCAN and LAK are meta-GGAs, and HSE06 is a screened hybrid. A quadrupole coupling, as NMR sees it, is C_Q = eQV_zz/h, where V_zz is the largest principal value in size of the electric field gradient at the nucleus, with the atoms at rest and no spin. η is that tensor's asymmetry, from 0 to 1, and near 1 the sign of C_Q means little. Q is 2.85783 for ²H, −25.58 for ¹⁷O, 772 for ¹¹⁵In, 107 for ⁷¹Ga and 122 for ⁶⁷Zn, in mb (Pyykkö, Mol. Phys. 116, 1328, 2018), the last good to 8%. The cores are frozen, so their polarisation is left out. The atoms described are any H, any hydroxyl's O, the nearest metal to any H on metal and, where electrons are trapped, the nearby metal or pair of metals whose spheres gain most s electrons in r²SCAN. Beside an H, those must also match the metals that hold the electrons in our DFT code. If that leaves no O or no metal, the most changed one is added, which is that within 4 Å whose 1s level the defect moves most, up or down. In, Ga and Zn count as bonded to O within 2.65, 2.35 and 2.5 Å, and to H within 2.45, 2.2 and 2.25, and H to O within 1.3.", "film's_making": "The film is modelled by 7 cubic, periodic and stoichiometric cells of 156 atoms, with no surface and no hydrogen of their own. A learned potential cooled each from a melt, at 10 K/ps from 1,900 to 700 K, at no pressure. 1 more of this film's cells was dropped for beginning to crystallise. r²SCAN relaxed the cells to zero pressure, though a cube keeps a shear stress of about 1 GPa, and aged them: it put a vacancy (neutral, and +2) or a proton at each O, or a hydride beside each metal atom, relaxed, undid that and relaxed again, and kept any form that was over 0.04 eV lower with no O–O or metal–metal bond. A wider search can still find lower ones. A sputtered or ALD film isn't made so, and its structure may differ.", "known_errors": "Against PySCF's r²SCAN with all electrons in 11 small molecules, the gradients at In, Ga and Zn were on average 10 to 12% too small with the usual potentials, and 2 to 4% with semicore ones, which free the next s and p shells. With either they were about 4% too small at O, and 3% too large at H. In four cells of amorphous InGaZnO₄, semicore potentials raised In's by 10%, Ga's by 9% and Zn's by 4%. No value here is corrected for that. In five defects' cells with the usual potentials, a cutoff of 600 eV or four k-points moved an element's in r²SCAN by under 1% on average. No larger cell was tried, and no second code has repeated a film.", "lab_check": "Against seven measured couplings of Zn, Ga and O in crystalline oxides and hydroxides, r²SCAN's median miss was 20%, which misses our bar of 15%, LAK's 20% and HSE06's 18%. r²SCAN's were 20 to 26% too small at three Ga, 43% at the one Zn, and up to 17% too large at three O. With semicore potentials, which we tried afterwards, its median miss was 18%. We found none at In or H, or in a film.", "series": "Quadrupole couplings: added H atoms in amorphous In–Zn oxide (In:Zn = 1:2)", "cell": {"name": "cell 1, site 154", "atoms_with_no_defect": "In24 Zn48 O84", "side_Å": 12.46, "film's_density_g/cm³": 6.17}, "charge": "−1", "hydrogen_is": "a hydroxyl", "atoms_within_4_Å_of_the_defect_or_described_below,_by_their_numbers_in_this_cell,_xyz_in_Å": "H 156: 0.00 0.00 0.00; O 72: 0.57 -0.65 0.48; O 99: -1.54 0.95 -0.38; Zn 66: -0.54 -0.87 2.10; Zn 26: 2.06 -1.27 -0.92; Zn 48: -0.22 2.59 -0.06; Zn 33: -2.31 -0.90 -0.89; O 83: 1.16 1.99 -1.39; Zn 40: 2.19 -0.01 1.65; In 20: -0.75 -2.90 -0.24; Zn 64: 0.76 0.92 -2.89; O 130: 3.20 0.07 -0.10; O 85: 0.71 0.22 3.14; O 74: 1.40 -0.93 -2.78; O 154: -2.15 0.22 2.59; O 139: -0.55 2.82 1.90; Zn 39: -2.07 2.02 -1.94; In 14: -3.13 1.28 1.11; O 120: 1.35 -3.18 -0.94; In 2: 3.05 2.12 -0.48; O 116: -1.13 1.21 -3.44; O 115: -3.99 -0.28 -0.09", "about_this_form": ["In r²SCAN this form's highest filled level lies over the conduction edge or within 0.3 eV of it, so in a larger cell the band may take its electrons.", "Its H is bonded as at charge +1, and metals nearby trap the two further electrons. Except in Ga-rich films with no In, such forms nearly always lie over their site's form at +1 in HSE06, even with the Fermi level at the conduction edge."], "nuclei": [{"nucleus": "²H of atom 156", "is": "a hydroxyl's H", "neighbours_(and_how_many_O_each_metal_has)": "nearest O at 0.986 and 1.85 Å; its O has Zn at 1.98 Å (4 O), Zn at 2.10 Å (5 O), Zn at 2.14 Å (5 O)", "C_Q_MHz": {"r²SCAN": 0.233, "LAK": 0.231, "HSE06": 0.234}, "η": {"r²SCAN": 0.03, "LAK": 0.03, "HSE06": 0.03}}, {"nucleus": "¹⁷O of atom 72", "is": "a hydroxyl's O", "neighbours_(and_how_many_O_each_metal_has)": "Zn at 1.98 Å (4 O), Zn at 2.10 Å (5 O), Zn at 2.14 Å (5 O); H at 0.986 Å", "from_the_defect_Å": 0.99, "in_the_perfect_film": "Zn at 1.91 Å (4 O), Zn at 2.00 Å (4 O), Zn at 2.03 Å (4 O), In at 2.09 Å (5 O)", "moved_from_there_Å": 1.28, "in_the_perfect_film_in_r²SCAN": {"C_Q_MHz": 1.85, "η": 0.52}, "C_Q_MHz": {"r²SCAN": -4.94, "LAK": -5.3, "HSE06": -5.06}, "η": {"r²SCAN": 0.93, "LAK": 0.83, "HSE06": 0.94}}, {"nucleus": "¹¹⁵In of atom 20", "is": "a metal with a share of the trapped electrons", "neighbours": "O at 2.15, 2.21, 2.24 and 2.62 Å; nearest metal Zn at 2.62 Å", "from_the_defect_Å": 3.01, "in_the_perfect_film": "O at 2.06, 2.07, 2.09, 2.21 and 2.33 Å; nearest metal Zn at 3.05 Å", "moved_from_there_Å": 0.47, "s_electrons_gained_in_r²SCAN": 0.17, "in_the_perfect_film_in_r²SCAN": {"C_Q_MHz": -221, "η": 0.37}, "C_Q_MHz": {"r²SCAN": -234, "LAK": -252, "HSE06": -257}, "η": {"r²SCAN": 0.63, "LAK": 0.57, "HSE06": 0.58}}, {"nucleus": "⁶⁷Zn of atom 33", "is": "a metal with a share of the trapped electrons", "neighbours": "O at 1.96, 2.06 and 2.07 Å; nearest metal In at 2.62 Å", "from_the_defect_Å": 2.63, "in_the_perfect_film": "O at 1.94, 1.96, 2.03 and 2.04 Å; nearest metal Zn at 2.96 Å", "moved_from_there_Å": 0.29, "s_electrons_gained_in_r²SCAN": 0.06, "in_the_perfect_film_in_r²SCAN": {"C_Q_MHz": 28.9, "η": 0.54}, "C_Q_MHz": {"r²SCAN": 22.9, "LAK": 23.5, "HSE06": 23.4}, "η": {"r²SCAN": 0.5, "LAK": 0.55, "HSE06": 0.54}}], "other_atoms_within_4_Å": {"columns": "the atom (and its neighbours), its distance from the defect in Å, C_Q in MHz in the perfect film in r²SCAN, the same here in r²SCAN, LAK and HSE06, and η here in r²SCAN", "rows": ["O 99 (InZn3) 1.85 2.09 -1.44 -1.34 -1.35 0.65", "Zn 66 (4 O) 2.34 17.1 -18.6 -18.9 -19.5 0.47", "Zn 26 (5 O, was 4 O) 2.59 23.1 -20.8 -21.2 -21.3 0.67", "Zn 48 (5 O) 2.60 22.1 -20.1 -20.5 -20.6 0.54", "O 83 (InZn2) 2.69 3.56 3.72 3.48 3.87 0.47", "Zn 40 (5 O, was 4 O) 2.74 29.5 20.6 21.0 20.7 0.13", "Zn 64 (4 O) 3.13 19.7 27.2 27.8 27.9 0.47", "O 130 (InZn3) 3.20 -2.67 2.49 -2.40 -2.66 0.99", "O 85 (InZn3) 3.23 1.92 -2.77 -2.61 -2.94 0.31", "O 74 (InZn4, was InZn3) 3.25 4.52 2.21 -2.07 2.32 0.98", "O 154 (In2Zn2) 3.37 1.74 1.31 1.18 1.50 0.61", "O 139 (In3Zn) 3.45 2.39 2.37 2.24 2.45 0.69", "Zn 39 (4 O) 3.48 6.7 -7.5 -7.6 -7.8 0.88", "In 14 (5 O) 3.56 200 154 153 162 0.91", "O 120 (In3Zn) 3.58 2.38 1.63 1.42 1.86 0.14", "In 2 (5 O) 3.75 -250 -214 -213 -224 0.89", "O 116 (Zn4) 3.82 1.94 2.01 1.85 2.10 0.37", "O 115 (InZn3) 4.00 1.73 -1.51 -1.41 -1.57 0.70"]}, "run_times": ["r²SCAN ground state, with core levels and field gradients, in VASP, 2 runs (156 to 157 atoms): 540 to 585 s each on 16 vCPUs (AMD EPYC).", "LAK ground state, with core levels and field gradients, in VASP (157 atoms): 781 s on 16 vCPUs (AMD EPYC).", "HSE06 ground state, with core levels and field gradients, in VASP (157 atoms): 2,465 s on 16 vCPUs (Intel Xeon)."]}